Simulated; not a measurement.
{"formula": "MnAuSn", "space_group": "F-43m", "property": "surface energy and work function", "of": {"face": "(1 0 0)", "termination": "half a plane of Au, with MnSn at 1.59 Å beneath it as cut"}, "method": {"name": "r²SCAN on a slab", "program": "dft", "known_error": "In our r²SCAN tests on four faces of Fe and Ni, work functions were 0.25 to 1.0 eV too low, and Fe's mean surface energy matched measurement; other magnets' are untested."}, "notes": ["The slab was started in the crystal's magnetic order, and no other was tried at the face.", "The surface stress is rough: in our test on one face of a metal, it went from 0.8 to 1.9 N/m with the mesh and the thickness.", "The moments are sizes, for each element's outermost atoms, however deep those lie. Each is within a sphere whose radius is about 0.4 of its atom's shortest bond, so a change in that bond at the face changes the value by that alone.", "The cut leaves half of one plane on each side, and a face that ends in a whole plane can have very different values.", "The cut breaks 9.9 Au–Sn (2.75 Å), 9.9 Mn–Au (2.75 Å) and 9.9 Mn–Sn (3.17 Å) bonds per nm², for the two new faces together.", "The slab is bare and stoichiometric. A learned potential (PET-OMat) chose its cut and starting positions, from which r²SCAN relaxed it. A reconstruction may have been missed, and no other thickness was tried.", "The values leave out spin–orbit coupling.", "The remaining notes are on the crystal's structure and ground state.", "r²SCAN can give a metal moments that are too large, or that the real one lacks, and can choose the wrong order.", "r²SCAN's large moments on Mn made several metals' volumes over 5% too large in our tests."], "structure": {"cell": {"a": 6.344}, "sites": [["Mn", "4a", 0, 0, 0], ["Au", "4c", 0.25, 0.25, 0.25], ["Sn", "4b", 0.5, 0.5, 0.5]], "relaxed_in": "r²SCAN", "starting_structure": "a calculated one from the Materials Project", "slab": {"atoms": 24, "thickness_A": 12.7, "surface_cell": {"a": 6.34, "b": 6.34, "gamma": 90.0}}}, "values": {"surface_energy_J_per_m2": 1.04, "work_function_eV": 4.43, "tensile_surface_stress_averaged_over_directions_N_per_m": 0.4, "outer_atoms_move_out_from_slab_middle_A": {"Au": -0.53}, "moment_within_spheres_of_topmost_atoms_μB": {"Mn": 4.25}, "their_moment_within_spheres_in_the_crystal_μB": {"Mn": 4.25}}, "ground_state": {"method": "r²SCAN", "program": "dft", "energy_above_hull_meV_per_atom": 0, "magnetic_order": "ferromagnetic"}, "run_times": {"this_property": ["The learned potential PET-OMat, first guess at the structure, which DFT may not use (3 atoms): 11 s on 4 vCPUs (AMD EPYC).", "The learned potential PET-OMat, screening and relaxations of candidate slabs, 4 runs (at most 96 atoms): from 29 s (1 face) to 2.4 min (8 faces) on 16 vCPUs (AMD EPYC), summing to 4.6 min.", "r²SCAN relaxation in a fixed cell, 3 runs (spin-polarised, cell with vacuum): from 16 s (12 atoms, 81 k-points, 4 steps) to 76 s (24 atoms, 36 k-points, 6 steps) on 16 vCPUs (AMD EPYC), summing to 2.3 min.", "r²SCAN single point, 4 runs (spin-polarised): from 21 s (12 atoms, 169 k-points, cell with vacuum) to 77 s (24 atoms, 81 k-points, cell with vacuum) on 16 vCPUs (AMD EPYC), summing to 3.3 min.", "r²SCAN single point, 2 runs (3 atoms, spin-polarised): 1.8 min (3,042 k-points) and 3.3 min (3,393 k-points) on 4 vCPUs (AMD EPYC).", "Together these used 3.1 vCPU-hours.", "These runs were for 3 cuts of its faces together."]}}